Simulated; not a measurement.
{"formula": "PmBN2", "space_group": "R-3c", "property": "band gap", "method": {"name": "HSE06, without phonons or spin–orbit coupling", "program": "our DFT code", "known_error": "In our tests on six semiconductors with 4f electrons in the core, HSE06's gap was narrower than the measured one, mostly an edge of absorption, by 0.35 eV on average and by up to 0.6."}, "notes": ["Real 4f levels can lie within the gap, and absorb light below it.", "The remaining notes are on the crystal's structure and ground state.", "Pm is calculated as trivalent, with its 4f electrons held in the core, so their moment and levels are left out. Its PAW file is pslibrary's, regenerated with an added f projector that was set by agreement with VASP."], "caution": "The crystal's structure or ground state is in some doubt; see the notes after the results.", "values": {"band_gap_eV": 3.28, "gap_type": "direct", "valence_top_at": "Γ", "conduction_bottom_at": "Γ", "least_direct_gap_eV": 3.28}, "structure": {"cell": {"a": 12.063, "c": 6.877}, "sites": [["Pm", "18e", 0.4545, 0, 0.25], ["B", "18e", 0.1198, 0, 0.25], ["N", "18e", 0.2419, 0, 0.25], ["N", "18e", 0.8771, 0, 0.25]], "relaxed_in": "r²SCAN", "starting_structure": "a guess, made by putting other elements into another crystal's structure, and relaxing or resizing it with learned potentials"}, "ground_state": {"method": "r²SCAN", "program": "our DFT code", "energy_above_hull_meV_per_atom": 0, "band_gap_eV": 2.63, "magnetic_order_without_4f_moments": "none"}, "notes_on_the_results": {"notes": ["The remaining notes are on the crystal's structure and ground state.", "Learned potentials relaxed some other structures of this formula and put them higher, and DFT didn't calculate them, so one may still be lower."]}, "run_times": {"this_property": ["Our DFT code, HSE06 single point with band energies (24 atoms, 32 k-points, bands at 1 k-point): 83 s on 16 vCPUs (Intel Xeon)."]}}